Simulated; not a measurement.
{"formula": "Bi2O2Te", "space_group": "I4/mmm", "property": "band gap", "method": {"name": "HSE06, without phonons or spin–orbit coupling, but for the values that name the coupling", "program": "dft"}, "notes": ["HSE06's band edges were sought on its k-mesh, at points where the ground state's bands lie at or near their edges, and where its own levels pointed to a narrower gap. So a place that symmetry doesn't fix is usually taken from those bands, and is only rough.", "The change that spin–orbit coupling makes to the gap is from HSE06 made self-consistent with it.", "The gap with the coupling is the one to compare with measurement.", "In our tests on 16 gaps under 4 eV, HSE06 with the coupling was 0.2 eV narrower than measured on average, and it can be 1 eV narrower in an ionic crystal.", "Coordinates of k are in the reciprocal axes of the conventional cell."], "values": {"band_gap_eV": 0.3, "gap_type": "indirect", "valence_top_at": "near k = (0.52, 0, 0)", "conduction_bottom_at": "zone-boundary point k = (0.5, 0.5, 0)", "least_direct_gap_eV": 1.66, "least_direct_gap_at": "Γ", "band_gap_with_spin_orbit_eV": 0.06, "least_direct_gap_with_spin_orbit_eV": 1.03}, "structure": {"cell": {"a": 3.989, "c": 12.79}, "sites": [["Bi", "4e", 0, 0, 0.3458], ["O", "4d", 0, 0.5, 0.25], ["Te", "2a", 0, 0, 0]], "relaxed_in": "r²SCAN", "starting_structure": "a calculated one from the Materials Project"}, "ground_state": {"method": "r²SCAN", "program": "dft", "energy_above_hull_meV_per_atom": 0, "band_gap_eV": 0.13, "band_gap_with_spin_orbit_eV": 0.0, "magnetic_order": "none"}, "notes_on_the_results": {"on_the_method": {"known_error": "In our tests on 27 semiconductors to which it gave under 1 eV, HSE06 missed the measured gap by 0.2 eV on average."}}, "run_times": {"this_property": ["HSE06 single point with band energies (5 atoms, 147 k-points, bands at 4 k-points): 21 s on 16 vCPUs (AMD EPYC).", "HSE06+SOC single point with band energies (5 atoms, 147 k-points, bands at 2 k-points): 99 s on 16 vCPUs (Intel Xeon).", "Together these used 32 vCPU-minutes."]}}